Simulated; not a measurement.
{"formula": "Tl2CdNp3O12", "space_group": "C2/m", "property": "relaxed structure and formation energy", "method": {"name": "r²SCAN", "program": "dft", "known_error": "On compounds of Pa to Cm in our tests, with or without rVV10, it missed over 50 measured formation enthalpies by 0.07 to 0.08 eV per atom and 147 volumes by 2.2% on average."}, "notes": ["The values with spin–orbit coupling rest on a further run, with no atom moved and the spins started along c. All the others leave it out. With Pa to Cm we haven't tested the coupling's effect on the formation energy against measurement, and it can differ much between functionals and between programs.", "The hull is built from a list of measured and predicted phases of these elements, in the same method. Most of those were relaxed by a learned potential and then loosely by DFT, which in a few left the potential's cell as it was.", "In our tests the cohesive energies of Th to Cm missed by up to 1 eV per atom.", "Without spin–orbit coupling, which lowers free atoms of Tl, Pb, Bi and Po, the cohesive energy is too high.", "A label such as Np1 counts that element's sites, in the structure's order.", "The formation energy is relative to hcp Tl, hcp Cd, α-Np and O₂ molecules.", "Our list of phases has no other structure of this formula, so none was compared.", "A partly filled 5f shell has several states in r²SCAN, and a calculation can end in one that is up to 0.1 eV per atom above the lowest, with another gap and another ranking of the magnetic orders. An order of the 5f electrons can distort a crystal far more here than it really does: in our tests it strained a cubic one by 3.5%.", "The moments on neptunium are the spins alone, without the orbital moment, which opposes the spin and is usually as large or larger. The real moments on neptunium, and their order, may be quite different, or they may vanish.", "Neptunium has no stable isotope, so this crystal is radioactive.", "Its gap is called direct or indirect in the zone of the magnetic cell, which is twice as large as the crystal's primitive cell and folds its bands. r²SCAN puts the filled 5f levels of neptunium too high and the empty ones too low, so the real gap may be much wider than r²SCAN's, as it was by 1.5 to 2 eV in our tests of three dioxides.", "With spin–orbit coupling a gap in r²SCAN is usually too narrow, so it needn't be nearer the real one than the gap without.", "r²SCAN can choose the wrong magnetic order, or give one to a crystal that really has none."], "caution": "Some of these results are doubtful; see the notes after them.", "values": {"formation_energy_eV_per_atom": -2.266, "energy_above_hull_meV_per_atom": 88, "cohesive_energy_eV_per_atom": 5.18, "band_gap_eV": 0.66, "gap_is_direct": true, "least_direct_gap_eV": 0.66, "density_g_per_cm3": 7.04, "volume_Å3_per_atom": 18.67, "magnetic_order": "antiferromagnetic", "kind_of_order_is_decided_in_this_method": true, "net_moment_μB_per_formula_unit": 0.0, "formation_energy_with_spin_orbit_eV_per_atom": -2.298, "band_gap_with_spin_orbit_eV": 0.44, "dimensions_of_bonding": 3, "is_polar": false, "nearest_neighbours_Å": {"Np–O": 1.87, "Cd–O": 2.24, "Tl–O": 2.83}, "neighbours": {"Tl": "6 O at 2.83 to 3.28 Å [2 more O at 3.86 Å]", "Cd": "6 O (2 at 2.24 and 4 at 2.28 Å) [CdO₆ octahedron, angles 85 to 95°]", "Np1": "6 O (2 at 1.89 and 4 at 2.15 Å, the nearest two 180° apart) [NpO₆ octahedron, uneven bonds]", "Np2": "6 O (2 at 1.87, 2 at 2.06 and 2 at 2.10 Å) [NpO₆ octahedron, uneven bonds]", "O1 and O4": "1 Np at 1.87 to 1.89 Å, 1 Cd at 2.24 to 2.28 Å and 1 Tl at 2.83 to 3.02 Å", "O2 and O3": "2 Np at 2.06 to 2.15 Å (143 to 145° apart) and 1 Tl at 3.17 to 3.28 Å"}, "shortest_distances_of_other_pairs_Å": {"Tl–Np": 3.77, "Cd–Np": 3.78, "Np–Np": 4.0}, "lowest_mixture_of_other_formulas": [{"formula": "CdNpO4", "space_group": "Cmmm", "share_of_atoms": 0.333, "formation_energy_eV_per_atom": -2.478, "structure_is_by_analogy": true}, {"formula": "Tl2Np2O7", "space_group": "Imma", "share_of_atoms": 0.306, "formation_energy_eV_per_atom": -2.484, "structure_is_by_analogy": true}, {"formula": "NpO3", "space_group": "I4/mcm", "share_of_atoms": 0.222, "formation_energy_eV_per_atom": -2.971, "structure_is_by_analogy": true}, {"formula": "Tl2O3", "space_group": "Ia-3", "share_of_atoms": 0.139, "formation_energy_eV_per_atom": -0.783, "structure_is_from": "the Materials Project"}], "energy_above_that_mixture_meV_per_atom": 88}, "structure": {"cell": {"a": 13.005, "b": 8.031, "c": 7.562, "beta": 121.7}, "sites": [["Tl", "4i", 0.325, 0, 0.6443], ["Cd", "2a", 0, 0, 0], ["Np", "2c", 0, 0, 0.5], ["Np", "4e", 0.25, 0.25, 0], ["O", "4i", 0.0742, 0, 0.3426], ["O", "4i", 0.306, 0, 0.0604], ["O", "8j", 0.1281, 0.1876, 0.6957], ["O", "8j", 0.1351, 0.2096, 0.0725]], "relaxed_in": "r²SCAN", "before_relaxation": {"source": "a calculated one from the Alexandria database", "space_group": "R-3m", "cell": {"a": 8.033, "c": 18.557}, "sites": [["Tl", "6c", 0, 0, 0.338], ["Cd", "3a", 0, 0, 0], ["Np", "9d", 0.5, 0, 0.5], ["O", "18h", 0.1237, 0.8763, 0.1831], ["O", "18h", 0.1413, 0.8587, 0.9343]]}}, "notes_on_the_results": {"notes": ["DFT reaches this structure both by itself and after a learned potential has taken the relaxation's first steps. No distortion of lower symmetry was looked for, except any that an order of spins or orbitals brings, so the crystal may be unstable against one.", "The crystal's relaxation began in space group R-3m with 18 atoms in the primitive cell, and didn't keep that symmetry.", "Through its 6 O, Tl shares faces with 3 Np, and corners with 3 Cd. Through its 6 O, Cd shares corners with 6 Tl and 6 Np. Through its 6 O, each Np shares faces with 2 Tl, and corners with 2 Cd and 4 Np (Np–O–Np 143 to 145°).", "Against the structure on which the magnetic orders were first compared, the lowest one's relaxation shifts atoms by up to 0.14 Å.", "Spin–orbit coupling changes the gap by at most a third, and on average narrows the direct gaps by under a third of the least one, so the bands are taken not to be inverted by it. Its band edges weren't searched for again with spin–orbit coupling, so its gap with that may be too wide."]}, "run_times": {"relaxation_and_ground_state": ["The learned potential PET-OMat, first guess at the structure, which DFT may not use (18 atoms): 8 s on 4 vCPUs (Intel Xeon).", "r²SCAN single point, 4 runs (18 atoms): from 33 s (108 k-points, light settings) to 87 s (98 k-points, spin-polarised, light settings) on 4 vCPUs (Intel Xeon), summing to 3.8 min.", "r²SCAN single point, 16 runs (spin-polarised): from 31 s (18 atoms, 108 k-points, light settings) to 16 min (36 atoms, 54 k-points, light settings) on 16 vCPUs (Intel Xeon), summing to 70 min.", "r²SCAN relaxation, 8 runs (spin-polarised): from 69 s (18 atoms, 5×5×5 k-mesh, 4 steps) to 8.5 min (36 atoms, 36 k-points, 16 steps) on 16 vCPUs (Intel Xeon), summing to 33 min.", "r²SCAN single point with band energies, 3 runs (36 atoms, spin-polarised): from 78 s (24 k-points, bands at 9 k-points) to 3.0 min (64 k-points, bands at 77 k-points) on 16 vCPUs (Intel Xeon), summing to 6.0 min.", "r²SCAN+SOC single point with band energies (36 atoms, 24 k-points, bands at 9 k-points): 13 min on 16 vCPUs (Intel Xeon).", "Together these used 33 vCPU-hours."]}}